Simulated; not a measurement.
{"formula": "SrEu2UO6", "space_group": "P2_1/c", "property": "Bader charges", "method": {"name": "r²SCAN, with Bader's analysis of the density", "program": "our DFT code", "known_error": "In our tests on over 100 crystals, our DFT code's and VASP's mean charges of an element differed by 0.01 e in the median, and by about 0.3 e at most, in perchlorates, where our DFT code's match a calculation with all the electrons."}, "notes": ["A Bader charge is not an oxidation state: in a salt it's usually smaller, and in an alloy it also counts how the atoms share the space.", "Our own script averages the atoms' charges, and gives any maximum of the density on a bond between two like atoms of a non-metal or metalloid to those atoms.", "Electrons between the atoms, as in an electride, count as an atom's unless the density has a maximum there.", "The values leave out spin–orbit coupling.", "The remaining notes are on the crystal's structure and ground state.", "r²SCAN can make the volume of a compound of divalent Eu 5% too small. It also binds trivalent Eu too weakly, by about 0.6 eV for each Eu atom beyond its usual error, in our test against measurement.", "A partly filled 5f shell has several states in r²SCAN, and a calculation can end in one that is up to 0.1 eV per atom above the lowest, with another gap and another ranking of the magnetic orders.", "The ground state's moments on uranium are the spins alone, without the orbital moments that spin–orbit coupling brings. The real moments on uranium, and their order, may be quite different, or they may vanish.", "r²SCAN can give a metal moments that are too large, or that the real one lacks, and can choose the wrong order."], "caution": "The crystal's structure or ground state is in some doubt; see the notes after the results.", "structure": {"cell": {"a": 5.921, "b": 6.203, "c": 10.386, "beta": 123.88}, "sites": [["Sr", "2a", 0, 0, 0], ["Eu", "4e", 0.222, 0.0466, 0.7321], ["U", "2d", 0.5, 0, 0.5], ["O", "4e", 0.1527, 0.1618, 0.4587], ["O", "4e", 0.231, 0.7202, 0.4015], ["O", "4e", 0.4097, 0.0895, 0.2737]], "relaxed_in": "r²SCAN", "starting_structure": "a guess, made by putting other elements into another crystal's structure, and relaxing or resizing it with learned potentials"}, "values": {"mean_charges_e": {"Sr": 1.6, "Eu": 1.83, "U": 2.75, "O": -1.34}, "mean_basin_volumes_Å3": {"Sr": 16.6, "Eu": 17.5, "U": 15.2, "O": 15.2}}, "ground_state": {"method": "r²SCAN", "program": "our DFT code", "energy_above_hull_meV_per_atom": 36, "magnetic_order": "ferromagnetic", "kind_of_order_is_decided_in_this_method": false}, "notes_on_the_results": {"notes": ["The remaining notes are on the crystal's structure and ground state.", "Its Eu has a moment of about 6 μB, which marks it as trivalent, or nearly so. The real trivalent ion has no moment in its ground state, since its orbital moment, which is left out here, cancels its spin. r²SCAN also puts its one empty majority-spin 4f level at or just above the Fermi level, which closes any real gap or makes it far too narrow.", "The magnetic order is undecided, since the lowest states are too close to rank with confidence.", "r²SCAN puts europium's filled 4f states too high, which often closes a gap, and then makes its magnetic order unreliable. In that functional the crystal's electrons nearly fill whole bands, so the real one may well be a semiconductor. r²SCAN puts the filled 5f levels of uranium too high and the empty ones too low, which can close a gap, and then makes its magnetic order unreliable. Such salts are usually insulators, so the real crystal may well have a gap."]}, "run_times": {"this_property": ["Our DFT code, r²SCAN single point with Bader charges (20 atoms, 288 k-points, spin-polarised): 5.6 min on 16 vCPUs (Intel Xeon)."]}}